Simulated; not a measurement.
{"formula": "AuHfF6", "space_group": "I4/mmm", "property": "band gap and magnetic moments under pressure", "method": {"name": "r²SCAN, from cells of slightly less and more volume with the shape and atoms relaxed, at 0 K", "program": "dft", "known_error": "In our tests of r²SCAN on nine mostly stiff crystals without moments, the gap's dE/d ln V was on average 1.0 eV from the measured one and its dE/dP 7 meV per GPa, though a soft crystal's error per GPa can be many times that, and those tests say nothing of a magnet's slopes."}, "notes": ["The slopes leave out spin–orbit coupling, which can change them.", "The remaining notes are on the crystal's structure and ground state.", "r²SCAN can choose the wrong magnetic order, or give one to a crystal that really has none."], "caution": "Some of these results are doubtful; see the notes after them.", "values": {"gap_slope_with_pressure_meV_per_GPa": -30.0, "gap_slope_with_log_volume_eV": 2.02, "least_direct_gap_slope_with_log_volume_eV": 1.8, "log_moment_slope_with_log_volume": -0.04, "hydrostatic_bulk_modulus_GPa": 67.3}, "structure": {"cell": {"a": 6.139, "c": 8.225}, "sites": [["Au", "2a", 0, 0, 0], ["Hf", "2b", 0, 0, 0.5], ["F", "4e", 0, 0, 0.2532], ["F", "8h", 0.2714, 0.2714, 0]], "relaxed_in": "r²SCAN", "starting_structure": "a calculated one from the Alexandria database"}, "ground_state": {"method": "r²SCAN", "program": "dft", "energy_above_hull_meV_per_atom": 157, "band_gap_eV": 0.49, "band_gap_with_spin_orbit_eV": 0.4, "magnetic_order": "ferromagnetic", "kind_of_order_is_decided_in_this_method": false}, "notes_on_the_results": {"notes": ["With 2% less and more volume (steps of 0.02 in ln V), and the shape and atoms relaxed, in the same magnetic order, the pressure changes by +1.44 and −1.25 GPa, which is a bulk modulus of 67.3 GPa. Each 1% of volume changes a by 0.41% and c by 0.19%.", "The r²SCAN gap changes by −42 meV when squeezed and by +39 meV when stretched, so dE/d ln V is 2.02 eV and dE/dP is −30.0 meV per GPa.", "The least direct gap changes by −37 meV when squeezed and by +35 meV when stretched, so its dE/d ln V is 1.80 eV and its dE/dP is −26.7 meV per GPa.", "The integral of the spin density's size, which is 0.13 μB per atom, changes by +0.08% when squeezed and by −0.09% when stretched, so d ln m/d ln V is −0.04. The net moment doesn't change.", "Its elastic constants didn't settle whether the structure is mechanically stable, and these results are for it with its symmetry kept.", "The remaining notes are on the crystal's structure and ground state.", "The crystal's relaxation began in space group Fm-3m with 8 atoms in the primitive cell, and didn't keep that symmetry.", "The magnetic order is undecided, since the lowest states are too close to rank with confidence.", "Without a U, the gap in r²SCAN of a compound with moments on an open d shell can be several times too narrow."]}, "run_times": {"this_property": ["r²SCAN relaxation in a fixed cell, 5 runs (8 atoms, 7×7×7 k-mesh, spin-polarised): from 11 s (1 step) to 17 s (4 steps) on 16 vCPUs (Intel Xeon), summing to 67 s.", "r²SCAN single point with band energies, 3 runs (8 atoms, 7×7×7 k-mesh, bands at 39 k-points, spin-polarised): 26 to 27 s each on 4 vCPUs (Intel Xeon), summing to 79 s.", "Together these used 23 vCPU-minutes."]}}